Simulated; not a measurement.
{"formula": "BaIrGa4", "space_group": "Pmma", "property": "optical response and colour of a metal", "method": {"name": "r²SCAN", "program": "dft", "known_error": "In our tests on 21 metals, its reflectance near 633 nm missed the measured one by 4 percentage points in the median, but by 19 to 28 in copper, TiN and AuAl₂, and in an earlier test by 38 in VN."}, "notes": ["The spectrum is that of independent particles, without local fields or spin–orbit coupling. The free electrons' damping isn't calculated, but taken as 0.1 eV. The transitions between bands are smeared by 0.1 eV, and their lifetimes, which would smooth peaks and dips, are left out.", "A reflectance is a flat surface's at normal incidence, and the colour is that of its mirror reflection in daylight. They and ε are means over polarisations. The film is free-standing and has that mean ε, and the sunlight is AM1.5G. The sphere is far smaller than the wavelength, and a value for a range is a mean over photon energy.", "The lowest plasmon is taken as the first energy at which ε₁ rises through zero with an ε₂ under 2, or under 5 if that zero is sharp. The strongest peak of energy loss can lie far higher. Over 8 eV ε₁ often grazes zero, so the plasmon can be many eV wide, and another zero could have counted. Its energy hasn't been tested against measurement."], "values": {"unscreened_plasma_energy_of_free_electrons_eV": 3.71, "least_unscreened_plasma_energy_over_polarisations_eV": 2.96, "polarisation_of_plasmon_and_onset": "along b", "lowest_plasmon_eV": 12.87, "interband_onset_eV": null, "reflectance_percent": {"450 nm": 49, "550 nm": 52, "633 nm": 49, "650 nm": 49}, "permittivity_at_633_nm": {"ε1": 4.0, "ε2": 18}, "interband_ε2": {"0.5 eV": 21, "0.75 eV": 23, "1 eV": 23, "1.25 eV": 27, "1.5 eV": 25, "2 eV": 18, "3 eV": 13, "5 eV": 8.4}, "colour_CIELAB": {"L*": 76, "a*": -2, "b*": 2, "C*": 3}, "sunlight_absorbed_by_an_opaque_piece_percent": 47, "daylight_through_a_10_nm_film_percent": 24, "width_of_hyperbolic_range_eV": 0.0, "absorption_of_a_small_sphere_in_water_um2_per_um3": {"400 to 700 nm": 15, "700 to 1350 nm": 5.6}, "mean_interband_ε2_from_800_to_2500_nm": 24}, "structure": {"cell": {"a": 7.914, "b": 4.156, "c": 7.746}, "sites": [["Ba", "2e", 0.25, 0, 0.3948], ["Ir", "2e", 0.25, 0, 0.8312], ["Ga", "2a", 0, 0, 0], ["Ga", "2f", 0.25, 0.5, 0.0607], ["Ga", "4j", 0.0704, 0.5, 0.7345]], "relaxed_in": "r²SCAN", "starting_structure": "a calculated one, made by putting other elements into a structure from the Materials Project or the Crystallography Open Database and relaxing it with the learned potential PET-OMat"}, "ground_state": {"method": "r²SCAN", "program": "dft", "energy_above_hull_meV_per_atom": 36, "magnetic_order": "none"}, "notes_on_the_results": {"notes": ["The free electrons' plasma energy is 3.71 eV (3.7 along a, 4.3 along b and 3.0 along c). The plasmon is given for light polarised along b, where the crystal conducts best. That polarisation's ε₁ first rises through zero at 1.65 eV, but with an ε₂ of 15 that is too damped to count as a plasmon. The lowest zero that is sharp, or has little loss, is the plasmon at 12.87 eV.", "Up to 8 eV, the mean ε₂ of the transitions between bands has a local peak of 28 at 1.3 eV. For light polarised along b, the ε₂ of the transitions between bands is already over 1 at 0.3 eV, the lowest energy that is looked at, so no onset is given. A clear window, in which it stays under 1 just above the plasmon, is looked for only where the plasmon lies under 5 eV.", "At 633 nm, by axis, ε is 6.4 + 27i along a, 6.1 + 13i along b and −0.66 + 15i along c. Depending on the polarisation, it reflects 55% along a, 41% along b and 49% along c, a contrast of 15 points by the unrounded values.", "The absorption of a small sphere of it in water has no strong, clear peak between 0.5 and 5 eV, but rises to 60 μm² per μm³ by 5 eV. The sphere's plasmon needs ε₁ near −3.5 and a small ε₂.", "From 0.56 eV to 2.01 eV, ε₁ is negative for one polarisation and positive for another, and that is the widest of several such stretches. But to count as hyperbolic it has to be larger in size than ε₂ in both, and no such range is 0.05 eV wide. Within that stretch it comes nearest at 0.74 eV, where ε is −0.48 + 25i along a, −11 + 27i along b and 11 + 27i along c."]}, "run_times": {"this_property": ["r²SCAN single point with independent-particle optics (12 atoms, 224 k-points, 112-point k-mesh for the optics, 174 bands, k·p interpolation between the k-points): 2.5 min on 4 vCPUs (AMD EPYC)."]}}